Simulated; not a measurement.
{"formula": "CaGe2", "space_group": "P-3m1", "property": "Seebeck coefficient against doping and temperature", "of": {"carriers": "electrons"}, "method": {"name": "Boltzmann equation at a constant relaxation time, on r²SCAN's bands with spin–orbit coupling", "program": "The DFT code and BoltzTraP2 26.3.1", "known_error": "In our tests on six undoped semimetals at 300 K, it had the wrong sign in four, and missed the measured coefficients by 9 to 177 μV/K. In later tests with the DFT code on ScAs and WSi₂, whose bands overlap by over 1 eV, it had the right signs, and missed their small coefficients by up to 7 μV/K. Our only test on a doped crystal whose bands overlap by over 0.1 eV in r²SCAN was Cu₃SbSe₄, which is really a semiconductor, and there it missed measured coefficients by up to 340 μV/K. Our checks add no k-points between the lines that a note describes, so a value can occasionally be off by several times what they show, above all where many bands cross near an edge, as in a supercell."}, "notes": ["Each mass is that of one parabolic band with as many electrons and the same conductivity or Seebeck coefficient. Those are of the electrons alone, and count the undoped crystal's own among them.", "The values without an axis are for grains of all orientations side by side.", "While one sign of carrier conducts, the coefficient depends on how the relaxation time changes with energy, and not on its length. The second set of values has scattering in proportion to the density of states, which in doped crystals missed measurements by more, nearly always falling short, and sometimes had the wrong sign. Among undoped semimetals it had the measured sign in CoSi, NbP, NbAs, TaAs and ScAs, but on r²SCAN's bands not in Fe₂VAl.", "Doping only moves the Fermi level in the static crystal's bands, which is crude at 10²¹ per cm³. Phonon drag and polarons are left out, and whether the crystal can be so doped or so heated isn't calculated."], "caution": "Some of these results are doubtful; see the notes after them.", "structure": {"cell": {"a": 3.986, "c": 20.63}, "sites": [["Ca", "2c", 0, 0, 0.1198], ["Ca", "2d", "1/3", "2/3", 0.3733], ["Ge", "2c", 0, 0, 0.2729], ["Ge", "2d", "1/3", "2/3", 0.2198], ["Ge", "2d", "1/3", "2/3", 0.5266], ["Ge", "2d", "1/3", "2/3", 0.9751]], "relaxed_in": "r²SCAN", "starting_structure": "a calculated one from the Open Quantum Materials Database"}, "values": {"net_doping_per_cm3": [1e+18, 1e+19, 1e+20, 1e+21], "seebeck_coefficient_microvolt_per_K": {"300 K": [-33, -33, -32, -30], "600 K": [-52, -53, -55, -57], "900 K": [-59, -60, -65, -79]}, "seebeck_coefficient_with_scattering_by_density_of_states_microvolt_per_K": {"300 K": [27, 27, 26, 2], "600 K": [61, 61, 58, 23], "900 K": [70, 70, 70, 46]}, "seebeck_coefficient_by_axis_microvolt_per_K": {"a": {"300 K": [-37, -37, -38, -39], "600 K": [-65, -65, -68, -72], "900 K": [-82, -82, -87, -98]}, "c": {"300 K": [-25, -25, -21, -7], "600 K": [-28, -29, -29, -15], "900 K": [-13, -14, -17, -21]}}, "conductivity_over_relaxation_time_1e18_per_ohm_m_s": {"300 K": [47, 48, 51, 78], "600 K": [47, 47, 50, 77], "900 K": [48, 48, 51, 77]}, "conductivity_over_relaxation_time_by_axis_1e18_per_ohm_m_s": {"a": {"300 K": [46, 46, 50, 86], "600 K": [46, 47, 50, 86], "900 K": [48, 49, 52, 86]}, "c": {"300 K": [51, 51, 54, 63], "600 K": [47, 47, 49, 60], "900 K": [48, 48, 49, 57]}}, "undoped_seebeck_coefficient_microvolt_per_K": {"300 K": -33, "600 K": -52, "900 K": -59}, "undoped_seebeck_coefficient_with_scattering_by_density_of_states_microvolt_per_K": {"300 K": 27, "600 K": 61, "900 K": 70}, "undoped_seebeck_coefficient_by_axis_microvolt_per_K": {"a": {"300 K": -37, "600 K": -65, "900 K": -82}, "c": {"300 K": -25, "600 K": -28, "900 K": -13}}, "undoped_conductivity_over_relaxation_time_1e18_per_ohm_m_s": {"300 K": 47, "600 K": 46, "900 K": 48}, "undoped_conductivity_over_relaxation_time_by_axis_1e18_per_ohm_m_s": {"a": {"300 K": 46, "600 K": 46, "900 K": 48}, "c": {"300 K": 51, "600 K": 47, "900 K": 48}}, "undoped_carriers_of_each_sign_per_cm3": {"300 K": 3.3e+20, "600 K": 3.5e+20, "900 K": 4e+20}, "fermi_level_above_the_conduction_band_bottom_eV": {"300 K": [0.13, 0.13, 0.14, 0.25], "600 K": [0.1, 0.11, 0.12, 0.23], "900 K": [0.07, 0.07, 0.09, 0.21]}, "conductivity_mass_in_electron_masses": {"300 K": [0.44, 0.44, 0.46, 0.62], "600 K": [0.51, 0.51, 0.52, 0.64], "900 K": [0.57, 0.57, 0.59, 0.67]}, "seebeck_mass_in_electron_masses": {"300 K": [1.3, 1.3, 1.3, 1.9], "600 K": [1.5, 1.5, 1.5, 1.9], "900 K": [1.7, 1.7, 1.7, 2.0]}, "highest_power_factor_over_relaxation_time_1e10_W_per_m_K2_s": {"300 K": 7.1, "600 K": 26, "900 K": 48}, "doping_at_that_power_factor_per_cm3": {"300 K": 1e+21, "600 K": 1e+21, "900 K": 1e+21}, "seebeck_coefficient_at_that_power_factor_microvolt_per_K": {"300 K": -30, "600 K": -57, "900 K": -79}, "overlap_of_these_bands_eV": 0.72}, "ground_state": {"method": "r²SCAN", "program": "dft", "energy_above_hull_meV_per_atom": 0, "magnetic_order": "none"}, "notes_on_the_results": {"notes": ["The undoped crystal's own electrons and holes change the coefficient by 10 μV/K or more up to 10²¹ per cm³ at 300 K, up to 10²¹ at 600 K and up to 10²¹ at 900 K, and the second set's often at heavier doping and lower temperature too. Those values hang on the overlap, and on giving electrons and holes the same relaxation time. r²SCAN can close a real gap. HSE06 gives these bands no gap.", "The bands have an overlap of 0.72 eV, against an overlap of 0.74 eV without spin–orbit coupling. A narrow gap or an overlap can change much with the method, and these results with it.", "The sums count the calculated bands' states within 1.2 eV of the band edges, with BoltzTraP2's limit on the Fermi function's argument (fd._FD_XMAX) set to 60. For the second set, our script finds the mean squared velocity at each energy in bins of 0.005 meV, on up to eight randomly shifted k-meshes.", "BoltzTraP2 interpolated the bands from 2,023 k-points that symmetry leaves distinct, and misses further points in and around the overlap by about 1 meV. The crystal's lattice planes lie up to 20.6 Å apart, so each k-point near a band edge was put on a line of 16 across the zone, at right angles to those planes. As a check, the sums were repeated with lines of half as many, and with a Fourier series that is smoother from one line to the next, and on a coarser mesh of the interpolated bands, each time with other random shifts. That changes the given tables of Seebeck coefficients and conductivities by 2% or less, with a coefficient's size taken as at least 86 μV/K and at most 500.", "If the real crystal has a gap, even HSE06 may leave it too narrow or closed, since the structure was relaxed without one, which can move the bonds that set it.", "The undoped values hang on the overlap, and the coefficient above all on the assumption that electrons and holes have the same relaxation time. At 300, 600 and 900 K the two sets disagree even in its sign, so the bands alone don't settle it.", "The highest power factor is sought among the dopings of 10¹⁷ to 10²¹ per cm³ that give the coefficient the carriers' own sign, and leave the Fermi level within 0.5 eV of the overlap. At 300, 600 and 900 K it is still rising at one of those limits. At 300, 600 and 900 K its coefficient is under 100 μV/K in size, so the carriers' own conduction of heat would leave a poor thermoelectric."]}, "run_times": {"this_property": ["r²SCAN+SOC single point with band energies, 6 runs (12 atoms, 225 k-points): from 32 s (bands at 28 k-points) to 1.7 min (bands at 129 k-points) on 16 vCPUs, summing to 6.0 min.", "r²SCAN+SOC single point with band energies, 6 runs (12 atoms, 225 k-points): from 1.8 min to 2.5 min (both of those: bands at 226 k-points) on 16 vCPUs (Intel Xeon), summing to 12 min.", "BoltzTraP2, band interpolation and Boltzmann transport, 4 runs (12 atoms, 16 bands): from 92 s to 2.1 min (both of those: 2,023 irreducible k-points) on 4 vCPUs (AMD EPYC), summing to 7.3 min.", "Together these used 5.3 vCPU-hours."]}}